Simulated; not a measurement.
{"formula": "Sb2Se3", "space_group": "Pnma", "property": "the formation energy and the cohesive energy", "method": {"name": "the RPA on formation and cohesion, starting from the crystal as relaxed in r²SCAN+rVV10", "program": "VASP 6.6.1", "as_run": ["VASP calculated the energy by the RPA, with exact exchange, on r²SCAN's orbitals, for the structure that r²SCAN+rVV10 relaxed, and moved no atom."], "by_quantity": ["formation energy, cohesive energy: RPA"], "in_general": "Exact exchange plus correlation in the random-phase approximation (RPA), on r²SCAN's orbitals, for the relaxed crystal, its elements and most free atoms, without vibrations. It takes metals and magnets. In our tests it missed 41 measured formation enthalpies by 0.05 eV per atom on average, and r²SCAN by 0.07. Twelve light insulators' cohesive energies were 0.1 to 0.4 eV per atom below the measurements in Goldzak et al. (2022). VASP gives the exchange and correlation energies. In a second check, our DFT code repeats them for the crystal and most elements, but no free atom. Our own scripts combine and extrapolate runs with several cutoffs, k-meshes, boxes and frozen cores.", "caveats": ["The error is judged from the changes with the k-mesh and from tests against a second program. The cohesive energy's error also has an allowance for the free atoms, which is largest, and partly a guess, for an open d shell. Both errors leave out the RPA's own error.", "The RPA's orbitals, r²SCAN's and not PBEsol's, were chosen here partly because they matched measured energies and volumes slightly better, in tests that may have included this crystal."]}, "notes": ["VASP calculated the energy by the RPA, with exact exchange, on r²SCAN's orbitals, for the structure that r²SCAN+rVV10 relaxed, and moved no atom.", "The error is judged from the changes with the k-mesh and from tests against a second program. The cohesive energy's error also has an allowance for the free atoms, which is largest, and partly a guess, for an open d shell. Both errors leave out the RPA's own error. Between two forms of one formula the elements cancel, which usually leaves an error of 0.01 to 0.025 eV per atom. The calculations went as far as 8 k-points for Sb₂Se₃, with reduced cutoffs on the finest mesh."], "structure": {"cell": {"a": 12.01, "b": 3.989, "c": 11.599}, "sites": [["Sb", "4c", 0.0302, 0.25, 0.1708], ["Sb", "4c", 0.3551, 0.25, 0.9615], ["Se", "4c", 0.053, 0.25, 0.6287], ["Se", "4c", 0.2105, 0.25, 0.306], ["Se", "4c", 0.372, 0.25, 0.5541]], "relaxed_in": "r²SCAN+rVV10", "starting_structure": "a measured one from the Crystallography Open Database"}, "values": {"formation_energy_by_the_RPA_in_eV_per_atom": -0.27, "cohesive_energy_by_the_RPA_in_eV_per_atom": 2.79}, "notes_on_the_results": {"notes": ["Formation energy by the RPA: −0.27 ± 0.03 eV per atom, from rhombohedral Sb (space group R-3m) and trigonal Se (space group P3_121), whose energies were found beforehand. Solid Sb and Se are as r²SCAN+rVV10 relaxed them.", "r²SCAN+rVV10 itself gives a formation energy of −0.289 eV per atom.", "Cohesive energy by the RPA: 2.79 ± 0.06 eV per atom, from free atoms, without zero-point motion. For comparison, it gives 2.73 for rhombohedral Sb and 2.37 for trigonal Se, in eV per atom.", "r²SCAN+rVV10 itself gives a cohesive energy of 3.03 eV per atom. On the same structure as the RPA, exact exchange alone gives 0.5 eV per atom.", "The exact exchange has a correction for the frozen outer core of Sb and Se, from separate runs with and without those shells in the valence."], "on_the_method": {"uncertainty_of_the_calculation": {"formation energy": "0.03 eV per atom", "cohesive energy": "0.06 eV per atom"}}}, "run_times": {"this_calculation": ["Choice of k-meshes: 2 s on 4 vCPUs (AMD EPYC).", "VASP, r²SCAN ground state, 4 runs (20 atoms): from 48 s (3 k-points) to 18 min (432 k-points) on 16 vCPUs, summing to 21 min.", "VASP, RPA@r²SCAN total energy with its ground state (20 atoms, 3 k-points, 400 eV cutoff, all bands, 267 eV response cutoff): 5.3 h on 32 vCPUs (Intel Xeon).", "VASP, EXX@r²SCAN energy with its ground state, 2 runs (20 atoms, 3 k-points): 89 s to 9.0 min each on 16 vCPUs.", "VASP, RPA@r²SCAN total energy at reduced cutoffs with its ground state, 3 runs (20 atoms, 320 eV cutoff, bands to 220 eV, 150 eV response cutoff): from 28 min (3 k-points) to 2.3 h (8 k-points) on 32 vCPUs (AMD EPYC), summing to 3.5 h.", "Together these used 290 vCPU-hours."]}}